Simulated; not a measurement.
{"material": "amorphous SiO₂/largely crystalline HfO₂ with an oxide layer of U, at 10.9×10¹⁴ cations/cm²", "family": "thinner and thicker dipole layers between amorphous silica and largely crystalline hafnia", "design": {"dopant": "U", "codopant": null, "share": 50, "cations": 12}, "added_cations_1e14_per_cm2": {"U": 10.88}, "method": "Learned potentials made this structure. NEP89 quenched the two films, and PET-MAD relaxed them, and then, with every mass set to 25 u, melted the middle of the stack at 5000 K, held it at 3200 K for 4.5 ps, cooled it to 1400 K in 9 ps and then to 100 K, and relaxed it. r²SCAN at 500 eV (PAW, Γ point, dipole correction) then relaxed it for up to 12 steps, towards 0.12 eV/Å. Atoms tagged 0 stayed where the potentials put them, and those tagged 2 moved as one body. The undoped stacks' and crystalline oxides' values were calculated beforehand in the DFT code, with the same PAW files. A threshold shift is the vacuum step of a blank, which is the same stack with a layer of HfO₂, less this stack's. The blank's layer has as many cations as this one. What HSE06 adds to the blank is taken from a blank with eight. No cell was tested for whether bonds still join the silica to the hafnia.", "check_against_measurements": "At this dose the method failed its check. With La, Al and Y, mean shifts from the blank were 0.37 V off, where predicting no shift gives 0.29, though the three came out in the measured order. From the stack with no layer, which wasn't the check's zero, they were 0.20 V off. The measured values were interpolated or scaled from other doses, and the other elements and quantities are unchecked at this one. No measured shift was compared for U.", "limits": "There is no silicon channel, gate metal or fixed charge, and the layer was put at the interface by hand. The potentials have no explicit long-range electrostatics. PET-MAD's energies favour large dipoles more than r²SCAN's do, so it probably exaggerates differences between layers. The slab's free faces can set its gap. The melt's height is fixed by an assumed volume for each oxide, which the added thickness mostly repeats.", "note": "This is one small glass. Its step scatters from glass to glass by 0.6 to 1.2 V, depending on the layer, so only the mean of many is a prediction. A state's shares are as the DFT code divides it among the atoms, and another division would give other shares.", "zero_of_the_shifts": "The blank only adds HfO₂ to HfO₂, which should shift nothing, yet its vacuum step lies 0.41 ± 0.05 V from that of the stack with no layer, for an unknown cause. So the zero of these shifts is unsure by about that much, and those from the blank were mostly more negative than the measured ones. This layer's mean shift is negative from the blank and positive from the stack with no layer, so the calculation doesn't show which way it moves a threshold.", "threshold_shift_of_all_cells_V": {"mean": -0.301, "standard_error": 0.068, "cells": 117, "mean_from_the_stack_with_no_layer": 0.096}, "r2SCAN": {"vacuum_step_hafnia_less_silica_eV": -1.663, "slab_gap_eV": 1.369, "highest_filled_state_shares": {"O": 0.96, "Si": 0.0, "Hf": 0.04, "U": 0.0}, "lowest_empty_state_shares": {"O": 0.1, "Si": 0.0, "Hf": 0.0, "U": 0.9}, "threshold_shift_V": -0.093, "largest_force_left_eV_per_angstrom": 0.425, "dopants": {"U": {"effective_coordination_number": 4.48, "oxygen_bond_angstrom": 2.01, "share_of_its_oxygens_on_Si": 0.2, "share_of_its_oxygens_on_Hf": 0.41}}, "Si_O_Si_bridges": 43, "oxygens_on_one_Si": 10, "O_O_bonds": 0}, "structure_from_the_learned_potentials": {"cell_angstrom": [10.5, 10.5, 33.0], "elements": "O O O O O O O O O Si O O Si Si O Si Si Si O O O O O O O Si O O O O O Si O O O O O O O O O O Si Si Si O Si O O O Si O O O Si Si O O Si Si Si O Si O Si Si O O Si O Si Si O Hf O O Hf Hf Hf O O Hf Hf O O O O Hf O O O O Hf Hf Hf Hf Hf O O O O Hf Hf O O O Hf O Hf O O O Hf Hf O O Hf O O Hf O Hf O O O Hf Hf O O O O O O Hf O O O O O O O O O O U O U O O U O U U U O O O O U O O O O O O O O U O O U O O O O U O O U O O U O O O O O O O O O O", "tags": "011011101101010001010010001001110010000111001101111111010001000001001111211122121221111211221111112221122222122211212222221212211111221222121111111111111111111111111111111111111111111111111111", "positions_angstrom": [[2.528, 2.356, 8.028], [9.861, 4.225, 13.937], [9.157, 0.409, 10.628], [9.384, 2.866, 5.755], [2.289, 7.771, 13.67], [2.951, 2.93, 12.57], [0.206, 9.63, 12.388], [5.701, 1.542, 8.414], [4.152, 1.846, 10.515], [2.321, 8.551, 9.821], [9.777, 0.232, 6.025], [4.661, 6.051, 15.157], [1.121, 2.605, 8.802], [1.095, 0.316, 13.122], [4.651, 5.591, 5.486], [5.046, 5.304, 8.64], [5.757, 1.38, 6.801], [9.926, 9.606, 10.014], [10.267, 6.33, 7.841], [9.311, 8.182, 10.468], [6.161, 8.542, 8.143], [0.676, 4.146, 8.646], [6.558, 8.602, 13.32], [8.3, 8.687, 6.474], [2.06, 7.514, 8.626], [2.782, 2.344, 6.41], [6.815, 1.892, 10.653], [6.246, 7.569, 5.7], [6.214, 5.723, 7.608], [9.948, 6.844, 12.534], [1.084, 9.599, 9.911], [9.595, 2.729, 13.481], [2.756, 3.814, 5.722], [6.211, 10.37, 6.326], [7.588, 0.396, 12.716], [10.495, 1.789, 7.961], [9.468, 9.701, 8.48], [2.093, 6.323, 6.316], [4.251, 1.66, 6.188], [3.798, 9.144, 9.428], [1.49, 2.237, 10.34], [6.008, 8.688, 10.73], [6.706, 8.83, 6.646], [8.045, 3.649, 6.342], [6.202, 7.722, 12.025], [6.499, 4.294, 20.625], [3.29, 5.213, 6.304], [2.808, 5.492, 12.793], [5.389, 4.386, 12.445], [4.825, 6.67, 9.496], [7.502, 9.766, 13.853], [5.467, 3.974, 9.494], [8.897, 9.096, 14.351], [7.42, 6.711, 11.608], [1.117, 7.121, 7.355], [8.084, 1.301, 11.456], [1.428, 1.684, 5.761], [7.371, 4.934, 5.514], [9.78, 4.975, 8.607], [2.763, 1.913, 11.352], [6.162, 5.963, 6.003], [6.855, 2.518, 6.365], [9.676, 9.382, 6.909], [8.59, 4.231, 7.782], [10.389, 1.69, 6.329], [5.189, 8.275, 9.405], [3.717, 4.89, 7.834], [0.492, 8.458, 6.664], [3.122, 7.028, 12.472], [9.295, 5.523, 10.099], [5.516, 2.357, 9.799], [9.002, 6.758, 11.173], [3.533, 9.06, 27.514], [4.823, 7.16, 23.463], [0.899, 8.534, 19.3], [7.073, 4.068, 15.964], [1.784, 2.659, 27.084], [1.784, 7.908, 27.082], [2.004, 4.721, 19.842], [7.036, 6.619, 27.451], [3.903, 4.604, 20.596], [3.533, 5.244, 25.984], [5.284, 7.907, 27.083], [0.07, 0.003, 23.935], [5.542, 2.48, 14.308], [2.752, 2.917, 18.5], [4.005, 2.141, 22.202], [0.037, 10.494, 25.983], [10.408, 5.378, 23.835], [8.211, 6.791, 21.169], [0.032, 3.81, 27.508], [5.283, 9.374, 25.694], [10.309, 9.914, 20.121], [1.794, 9.594, 23.33], [0.596, 7.453, 17.681], [9.003, 9.309, 23.564], [5.277, 5.968, 19.706], [6.415, 2.341, 22.346], [0.035, 6.62, 27.45], [3.535, 1.37, 27.456], [1.784, 4.123, 25.692], [7.042, 8.548, 21.401], [1.596, 6.311, 23.213], [8.786, 9.378, 25.69], [1.786, 1.397, 25.502], [8.787, 6.649, 25.496], [8.784, 2.657, 27.077], [0.035, 9.062, 27.508], [5.454, 0.556, 23.006], [7.031, 3.808, 27.504], [5.281, 1.395, 25.496], [7.035, 1.368, 27.447], [8.552, 5.881, 23.06], [5.282, 4.02, 22.211], [5.284, 6.646, 25.499], [9.686, 6.334, 18.583], [5.282, 2.658, 27.078], [8.783, 4.127, 25.689], [8.79, 1.398, 25.494], [0.033, 5.243, 25.982], [1.786, 6.645, 25.499], [7.034, 10.492, 25.982], [1.408, 5.841, 21.319], [3.534, 3.811, 27.51], [5.438, 8.897, 22.666], [7.033, 5.244, 25.982], [3.534, 10.493, 25.988], [3.243, 1.19, 15.267], [2.958, 7.892, 23.162], [6.264, 10.37, 18.333], [3.563, 5.419, 23.716], [7.089, 5.862, 18.694], [1.787, 9.372, 25.69], [8.785, 7.91, 27.079], [6.384, 0.038, 21.162], [3.534, 6.618, 27.454], [0.034, 1.369, 27.454], [5.282, 4.125, 25.688], [1.212, 9.997, 14.541], [7.034, 9.06, 27.507], [3.756, 7.263, 19.027], [6.848, 5.06, 23.679], [1.757, 2.911, 21.01], [0.809, 1.996, 16.733], [8.768, 5.335, 15.482], [7.781, 6.202, 14.3], [4.177, 4.182, 13.748], [1.86, 5.748, 18.096], [7.779, 7.575, 16.706], [4.592, 9.218, 18.657], [3.562, 10.488, 23.822], [6.901, 1.782, 20.059], [3.074, 2.048, 16.804], [3.632, 6.314, 16.774], [8.54, 2.16, 14.639], [10.473, 6.794, 15.555], [0.332, 8.025, 23.264], [7.226, 10.444, 23.859], [0.28, 8.209, 13.946], [6.006, 7.987, 19.795], [8.691, 1.294, 20.247], [2.338, 7.74, 16.506], [3.787, 10.301, 20.589], [6.919, 10.381, 15.265], [1.335, 10.395, 21.576], [3.305, 0.197, 18.039], [8.904, 9.511, 21.63], [8.068, 9.353, 17.156], [0.676, 1.013, 19.278], [5.298, 2.111, 16.986], [6.831, 2.084, 15.738], [0.117, 3.854, 19.26], [0.362, 1.718, 13.424], [5.114, 2.073, 19.764], [8.626, 9.265, 19.115], [8.528, 5.183, 19.796], [2.37, 0.521, 12.135], [4.737, 7.147, 12.406], [2.766, 1.402, 20.619], [3.12, 3.966, 15.468], [2.444, 7.665, 11.155], [9.958, 2.394, 18.055], [8.103, 3.206, 18.711], [9.076, 4.495, 21.541], [10.056, 9.06, 16.903], [7.705, 7.756, 23.327], [9.671, 4.226, 16.724], [4.682, 5.098, 17.867], [8.851, 2.6, 12.049], [8.496, 1.04, 17.223], [5.045, 8.29, 17.047], [5.39, 6.301, 21.809]]}, "structure_after_r2SCAN": {"cell_angstrom": [10.5, 10.5, 33.0], "elements": "O O O O O O O O O Si O O Si Si O Si Si Si O O O O O O O Si O O O O O Si O O O O O O O O O O Si Si Si O Si O O O Si O O O Si Si O O Si Si Si O Si O Si Si O O Si O Si Si O Hf O O Hf Hf Hf O O Hf Hf O O O O Hf O O O O Hf Hf Hf Hf Hf O O O O Hf Hf O O O Hf O Hf O O O Hf Hf O O Hf O O Hf O Hf O O O Hf Hf O O O O O O Hf O O O O O O O O O O U O U O O U O U U U O O O O U O O O O O O O O U O O U O O O O U O O U O O U O O O O O O O O O O", "tags": "011011101101010001010010001001110010000111001101111111010001000001001111211122121221111211221111112221122222122211212222221212211111221222121111111111111111111111111111111111111111111111111111", "positions_angstrom": [[2.528, 2.356, 8.028], [9.893, 4.163, 13.969], [9.215, 0.391, 10.63], [9.384, 2.866, 5.755], [2.244, 7.666, 13.653], [3.012, 2.815, 12.6], [0.186, 9.552, 12.457], [5.701, 1.542, 8.414], [4.179, 1.822, 10.511], [2.34, 8.5, 9.85], [9.777, 0.232, 6.025], [4.809, 5.838, 15.067], [1.121, 2.605, 8.802], [1.143, 0.254, 13.082], [4.651, 5.591, 5.486], [5.046, 5.304, 8.64], [5.757, 1.38, 6.801], [9.93, 9.567, 10.0], [10.267, 6.33, 7.841], [9.27, 8.168, 10.475], [6.161, 8.542, 8.143], [0.676, 4.146, 8.646], [6.669, 8.516, 13.325], [8.3, 8.687, 6.474], [2.06, 7.514, 8.626], [2.782, 2.344, 6.41], [6.838, 1.87, 10.647], [6.246, 7.569, 5.7], [6.214, 5.723, 7.608], [10.025, 6.881, 12.517], [1.083, 9.531, 9.97], [9.691, 2.693, 13.391], [2.756, 3.814, 5.722], [6.211, 10.37, 6.326], [7.642, 0.334, 12.672], [10.495, 1.789, 7.961], [9.468, 9.701, 8.48], [2.093, 6.323, 6.316], [4.251, 1.66, 6.188], [3.818, 9.114, 9.494], [1.506, 2.237, 10.343], [6.076, 8.628, 10.736], [6.706, 8.83, 6.646], [8.045, 3.649, 6.342], [6.244, 7.664, 12.031], [6.994, 3.875, 20.823], [3.29, 5.213, 6.304], [2.914, 5.4, 12.806], [5.475, 4.316, 12.414], [4.842, 6.654, 9.52], [7.528, 9.742, 13.841], [5.473, 3.973, 9.502], [8.933, 9.158, 14.493], [7.463, 6.632, 11.673], [1.117, 7.121, 7.355], [8.119, 1.276, 11.424], [1.428, 1.684, 5.761], [7.371, 4.934, 5.514], [9.78, 4.975, 8.607], [2.781, 1.861, 11.324], [6.162, 5.963, 6.003], [6.855, 2.518, 6.365], [9.676, 9.382, 6.909], [8.59, 4.231, 7.782], [10.389, 1.69, 6.329], [5.215, 8.256, 9.419], [3.717, 4.89, 7.834], [0.492, 8.458, 6.664], [3.152, 6.943, 12.469], [9.325, 5.51, 10.115], [5.534, 2.356, 9.792], [9.027, 6.734, 11.181], [3.956, 8.443, 27.525], [5.246, 6.722, 23.556], [1.093, 8.327, 19.286], [7.312, 4.093, 15.736], [2.208, 2.042, 27.095], [2.208, 7.291, 27.092], [2.543, 4.372, 19.85], [7.459, 6.002, 27.461], [4.438, 4.288, 20.699], [3.957, 4.627, 25.994], [5.708, 7.29, 27.093], [0.497, -0.554, 23.923], [5.665, 2.4, 14.341], [3.27, 2.769, 18.433], [4.309, 1.436, 22.182], [0.461, 9.878, 25.994], [10.854, 4.854, 23.859], [8.679, 6.298, 21.222], [0.455, 3.193, 27.518], [5.706, 8.758, 25.705], [10.629, 9.711, 20.221], [2.198, 9.097, 23.254], [0.939, 7.244, 17.661], [9.317, 8.972, 23.538], [5.914, 5.464, 19.74], [6.655, 1.942, 22.6], [0.458, 6.003, 27.461], [3.959, 0.753, 27.467], [2.208, 3.506, 25.703], [7.358, 7.997, 21.481], [1.974, 5.848, 23.212], [9.21, 8.761, 25.701], [2.21, 0.78, 25.513], [9.211, 6.032, 25.507], [9.208, 2.04, 27.088], [0.458, 8.445, 27.519], [5.744, 0.04, 23.108], [7.455, 3.191, 27.514], [5.704, 0.778, 25.507], [7.459, 0.751, 27.458], [9.002, 5.434, 23.15], [5.709, 3.753, 22.386], [5.708, 6.029, 25.509], [10.07, 6.045, 18.487], [5.706, 2.041, 27.088], [9.207, 3.51, 25.7], [9.213, 0.782, 25.505], [0.457, 4.626, 25.993], [2.21, 6.028, 25.509], [7.458, 9.875, 25.992], [1.793, 5.416, 21.303], [3.958, 3.194, 27.52], [5.816, 8.455, 22.754], [7.457, 4.627, 25.992], [3.958, 9.876, 25.998], [3.739, 0.677, 15.469], [3.394, 7.367, 23.258], [6.465, 9.862, 18.134], [4.186, 4.834, 23.637], [7.668, 5.16, 18.727], [2.21, 8.755, 25.701], [9.209, 7.293, 27.089], [6.855, -0.448, 21.237], [3.957, 6.002, 27.464], [0.458, 0.752, 27.464], [5.705, 3.508, 25.698], [1.308, 9.954, 14.506], [7.458, 8.443, 27.518], [4.162, 7.022, 19.232], [7.29, 4.58, 23.719], [2.376, 2.486, 20.844], [1.292, 1.693, 16.689], [9.022, 5.248, 15.67], [8.24, 6.401, 14.552], [4.285, 4.049, 13.726], [2.281, 5.557, 18.162], [8.166, 7.544, 17.014], [5.024, 8.728, 18.72], [3.941, 9.923, 23.88], [7.484, 1.453, 20.559], [3.548, 1.766, 16.843], [3.929, 5.993, 16.794], [8.663, 1.978, 14.479], [10.741, 6.568, 15.608], [0.802, 7.502, 23.182], [7.605, 9.97, 23.877], [0.297, 8.147, 14.018], [6.603, 7.481, 19.725], [9.151, 1.092, 21.186], [2.661, 7.47, 16.52], [4.33, 9.725, 20.623], [6.889, 10.349, 15.224], [1.816, 10.018, 21.526], [3.638, 0.112, 18.383], [9.276, 8.901, 21.571], [8.476, 9.354, 17.002], [0.915, 0.831, 19.279], [5.756, 1.982, 17.077], [7.076, 2.012, 15.662], [0.644, 3.657, 19.223], [0.464, 1.695, 13.333], [5.759, 1.63, 19.9], [9.027, 9.805, 18.987], [9.256, 4.786, 19.866], [2.393, 0.436, 12.066], [4.759, 7.15, 12.432], [3.371, 0.928, 20.462], [3.402, 3.72, 15.58], [2.469, 7.567, 11.155], [10.426, 2.089, 17.96], [8.8, 2.591, 18.994], [9.584, 4.045, 21.624], [10.466, 8.865, 16.768], [8.159, 7.303, 23.407], [9.851, 3.76, 16.761], [5.086, 4.878, 17.958], [8.909, 2.586, 11.986], [8.762, 0.867, 16.871], [5.261, 7.759, 17.032], [5.976, 6.024, 21.867]]}, "run_times": ["melt and quench of 2 cells with the learned potential PET-MAD, 64 runs (192 atoms): 3,184 to 7,906 s each on 4 vCPUs (AMD EPYC, Intel Xeon).", "r²SCAN relaxation, 128 runs (192 atoms): 1,016 to 10,690 s each on 16 vCPUs (AMD EPYC, Intel Xeon).", "HSE06 single point, 4 runs (192 atoms): 844 to 1,442 s each on 16 vCPUs (AMD EPYC)."]}